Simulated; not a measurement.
{"formula": "RbCaPS4", "space_group": "P2_1/m", "property": "band gap", "method": {"name": "HSE06, without phonons or spin–orbit coupling, but for the values that name the coupling", "program": "dft", "known_error": "In our tests on 150 semiconductors to which it gave 1 to 4 eV, HSE06 missed the measured gap by 0.3 eV on average, and was up to about 1 eV too narrow in ionic ones."}, "notes": ["HSE06's band edges were sought on its k-mesh, at points where the ground state's bands lie at or near their edges, and where its own levels pointed to a narrower gap. So a place that symmetry doesn't fix is usually taken from those bands, and is only rough.", "Coordinates of k are in the reciprocal axes of the conventional cell."], "values": {"band_gap_eV": 3.77, "gap_type": "indirect", "valence_top_at": "near k = (0.18, 0, −0.04)", "conduction_bottom_at": "zone-boundary point k = (0.5, 0, 0)", "least_direct_gap_eV": 3.85, "least_direct_gap_at": "zone-boundary point k = (0.5, 0, 0)", "band_gap_with_spin_orbit_eV": 3.77}, "structure": {"cell": {"a": 6.402, "b": 6.63, "c": 8.823, "beta": 108.35}, "sites": [["Rb", "2e", 0.2222, 0.25, 0.4311], ["Ca", "2e", 0.2673, 0.25, 0.9528], ["P", "2e", 0.703, 0.25, 0.821], ["S", "2e", 0.8904, 0.25, 0.0556], ["S", "2e", 0.8928, 0.25, 0.674], ["S", "4f", 0.5014, 0.5044, 0.2204]], "relaxed_in": "r²SCAN+rVV10", "starting_structure": "a calculated one from the Alexandria database"}, "ground_state": {"method": "r²SCAN+rVV10", "program": "dft", "energy_above_hull_meV_per_atom": 0, "band_gap_eV": 3.03, "magnetic_order": "none"}, "notes_on_the_results": {"notes": ["Spin–orbit coupling doesn't change the gap in r²SCAN on this structure, and so is taken not to change HSE06's."]}, "run_times": {"this_property": ["HSE06 single point with band energies (14 atoms, 18 k-points, bands at 6 k-points): 8 s on 16 vCPUs (AMD EPYC).", "r²SCAN single point (14 atoms, 24 k-points): 10 s on 4 vCPUs (Intel Xeon).", "r²SCAN single point (14 atoms, 120 k-points): 7 s on 16 vCPUs (Intel Xeon).", "r²SCAN single point with band energies (14 atoms, 24 k-points, bands at 76 k-points): 17 s on 16 vCPUs (Intel Xeon).", "r²SCAN single point with band energies (14 atoms, 24 k-points, bands at 26 k-points): 16 s on 4 vCPUs (Intel Xeon).", "r²SCAN+SOC single point with band energies (14 atoms, 24 k-points, with a search for the band edges over many further k-points): 10 s on 16 vCPUs (AMD EPYC).", "Together these used 13 vCPU-minutes.", "Of these, the runs added for a study of the band edges with spin–orbit coupling (methods run: r²SCAN, r²SCAN+SOC) used 11 vCPU-minutes.", "A calculation may also rest on runs that weren't added for it."]}}